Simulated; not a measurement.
{"formula": "Ca2Zn12Ga5", "space_group": "R-3m", "property": "Bader charges", "method": {"name": "r²SCAN, with Bader's analysis of the density", "program": "our DFT code", "known_error": "In our tests on over 100 crystals, our DFT code's and VASP's mean charges of an element differed by 0.01 e in the median, and by about 0.3 e at most, in perchlorates, where our DFT code's match a calculation with all the electrons."}, "notes": ["Sites are numbered by element in the order of the structure's list, and are given only where an element's atoms differ by 0.05 e or more.", "A Bader charge is not an oxidation state: in a salt it's usually smaller, and in an alloy it also counts how the atoms share the space.", "Our own script averages the atoms' charges, and gives any maximum of the density on a bond between two like atoms of a non-metal or metalloid to those atoms.", "Electrons between the atoms, as in an electride, count as an atom's unless the density has a maximum there."], "values": {"mean_charges_e": {"Ca": 1.35, "Zn": -0.14, "Ga": -0.2}, "charges_of_unlike_sites_e": {"Zn1": -0.11, "Zn2": -0.17}, "mean_basin_volumes_Å3": {"Ca": 14.0, "Zn": 16.5, "Ga": 17.6}}, "structure": {"cell": {"a": 9.197, "c": 12.86}, "sites": [["Ca", "6c", 0, 0, 0.3348], ["Zn", "18f", 0.3166, 0, 0], ["Zn", "18h", 0.1606, 0.8394, 0.4931], ["Ga", "6c", 0, 0, 0.0974], ["Ga", "9d", 0.5, 0, 0.5]], "relaxed_in": "r²SCAN", "starting_structure": "a calculated one from the Alexandria database"}, "ground_state": {"method": "r²SCAN", "program": "our DFT code", "energy_above_hull_meV_per_atom": 85, "magnetic_order": "none"}, "run_times": {"this_property": ["Our DFT code, r²SCAN single point with Bader charges (19 atoms, 400 k-points): 15 s on 16 vCPUs (AMD EPYC)."]}}